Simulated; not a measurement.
{"formula": "Ba3Fe2ZrO9", "space_group": "P-3m1", "property": "magnetic moments under pressure", "method": {"name": "r²SCAN+U (U = 2.5 eV on Fe), from cells of slightly less and more volume with the shape and atoms relaxed, at 0 K", "program": "dft", "known_error": "In our tests of r²SCAN on three strongly magnetic metals, the net moment's fall with pressure was within 12% of the measured one in two of them, but three times too small in YFe₂, and in 29 crystals whose d ln m/d ln V was 1 or more, another meta-GGA found no magnetic order in half, and typically differed by a factor of two in the rest."}, "notes": ["The remaining notes are on the crystal's structure and ground state.", "r²SCAN+U can choose the wrong magnetic order, or give one to a crystal that really has none."], "caution": "The crystal's structure or ground state is in some doubt; see the notes after the results.", "values": {"log_moment_slope_with_log_volume": 0.37, "hydrostatic_bulk_modulus_GPa": 149}, "structure": {"cell": {"a": 5.709, "c": 6.993}, "sites": [["Ba", "1a", 0, 0, 0], ["Ba", "2d", "1/3", "2/3", 0.3249], ["Fe", "2d", "1/3", "2/3", 0.8351], ["Zr", "1b", 0, 0, 0.5], ["O", "3e", 0.5, 0, 0], ["O", "6i", 0.1718, 0.8282, 0.6742]], "relaxed_in": "r²SCAN+U (U = 2.5 eV on Fe)", "starting_structure": "a calculated one from the Alexandria database"}, "ground_state": {"method": "r²SCAN+U", "program": "dft", "energy_above_hull_meV_per_atom": 41, "magnetic_order": "ferromagnetic"}, "notes_on_the_results": {"notes": ["With 2% less and more volume (steps of 0.02 in ln V), and the shape and atoms relaxed, in the same magnetic order, the pressure changes by +3.13 and −2.84 GPa, which is a bulk modulus of 149 GPa. Each 1% of volume changes a by 0.33% and c by 0.33%.", "The integral of the spin density's size, which is 0.59 μB per atom, changes by −0.72% when squeezed and by +0.77% when stretched, so d ln m/d ln V is 0.37. The net moment changes by 0.000 and +0.002 μB per formula unit.", "The remaining notes are on the crystal's structure and ground state.", "The Fe ions lie on a symmetry axis and, by a rough count from the net moment, may have their d level partly filled, and no run started from a Jahn–Teller distortion that alternates from ion to ion. So r²SCAN+U could have missed a gap that needs such a distortion, or an order of the orbitals or charges.", "The crystal comes out as a metal with its U, which suits insulators: a U favours moments, and an order of charges or orbitals that would open a gap can be missed."]}, "run_times": {"this_property": ["r²SCAN+U relaxation in a fixed cell, 5 runs (15 atoms, 525 k-points, spin-polarised): from 24 s to 52 s (both of those: 4 steps) on 16 vCPUs, summing to 3.1 min."]}}